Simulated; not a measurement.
{"formula": "LiPbUS4", "space_group": "Imma", "property": "magnetic ground state among collinear orders", "method": {"name": "r²SCAN", "program": "dft", "known_error": "On compounds of Ce, Yb and the actinides in our tests, it told rightly whether a magnet has a net moment or is an antiferromagnet in 29 of 41, and gave moments to 30 of 43 that have no magnetic order. Its competing phases and elements may have used any of our builds. Put on one zero, their energies agreed within 0.13 meV per atom in nine of ten, but about one magnetic run in fifty ended in another state."}, "notes": ["The moments are spins alone, and a site's is that within a sphere whose radius is about 0.4 of its atom's shortest bond.", "A label such as S2 counts that element's sites, in the structure's order.", "The values with spin–orbit coupling rest on a further run, with no atom moved and the spins started along c. All the others leave it out. A small change in an actinide's spin doesn't show that the coupling matters little.", "A partly filled 5f shell has several states in r²SCAN, and a calculation can end in one that is up to 0.1 eV per atom above the lowest, with another gap and another ranking of the magnetic orders.", "The moments on uranium are the spins alone, without the orbital moment, which opposes the spin and is usually as large or larger. The real moments on uranium, and their order, may be quite different, or they may vanish.", "r²SCAN puts the filled 5f levels of uranium too high and the empty ones too low, so the real gap may be much wider than r²SCAN's.", "With spin–orbit coupling a gap in r²SCAN is usually too narrow, so it needn't be nearer the real one than the gap without."], "caution": "Some of these results are doubtful; see the notes after them.", "structure": {"cell": {"a": 8.312, "b": 9.099, "c": 9.035}, "sites": [["Li", "4a", 0, 0, 0], ["Pb", "4e", 0, 0.25, 0.6831], ["U", "4c", 0.25, 0.25, 0.25], ["S", "8h", 0, 0.066, 0.2739], ["S", "8i", 0.2039, 0.25, 0.9706]], "relaxed_in": "r²SCAN", "starting_structure": "a calculated one from the Alexandria database"}, "values": {"magnetic_order": "antiferromagnetic", "kind_of_order_is_decided_in_this_method": true, "net_moment_μB_per_formula_unit": 0.0, "site_moments_μB": {"U": [1.2, -1.2], "S2": [0.06, -0.06]}, "with_spin_orbit": {"sizes_of_spin_moments_μB": {"U": 1.09}}, "without_it_on_the_same_k_points": {"sizes_of_spin_moments_μB": {"U": 1.2}}, "list_of_orders": [{"order": "the ground state's order (spins opposed in all of the U–U pairs at 4.16 Å and half at 6.41 Å)", "energy_meV_per_magnetic_atom": -6.9}, {"order": "spins opposed in all of the U–U pairs at 4.16 Å and all at 6.41 Å", "energy_meV_per_magnetic_atom": -5.8}, {"order": "spins opposed in all of the U–U pairs at 4.16 Å and none at 6.41 Å", "energy_meV_per_magnetic_atom": -5.6}, {"order": "spins opposed in half of the U–U pairs at 4.16 Å and half at 6.41 Å", "energy_meV_per_magnetic_atom": -4.5}, {"order": "parallel spins", "energy_meV_per_magnetic_atom": 0}]}, "ground_state": {"method": "r²SCAN", "program": "dft", "energy_above_hull_meV_per_atom": 51}, "notes_on_the_results": {"notes": ["By their coarse meshes of k-points, the list's energies can be several meV off.", "Spins are opposed in all of the U–U pairs at 4.16 Å.", "This is the lowest state found from eight collinear starts. The list's distances and energies, per U, are from rougher runs with fewer k-points, on the structure relaxed from parallel spins. With the full k-points, and relaxed only where that promised a gain, this state lies 6.7 meV per U below parallel spins. Relaxing this order promised next to no gain, so its structure is the one to which the parallel start relaxed. The list leaves out further states, from −3.7 up."]}}